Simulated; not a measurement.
{"material": "amorphous Si₇₈H₁₆N₆ at 2.285 g/cm³", "nominal_atomic_percent": {"H": 16.0, "N": 6.0, "Si": 78.0}, "how_its_cells_were_made": "Learned potentials (NEPs) cooled 6 melts of about 114 atoms (starting temperature 2100 to 2400 K) at 4.5 to 75 K/ps, at the stated density. Of several coolings of each, the amorphous one of lowest energy was annealed by the learned potential PET-MAD. The amorphous ones were 5 from NEP89 and 1 from the NEP fitted to PBEsol. VASP, in r²SCAN+rVV10 without spin, then relaxed each glass's atoms at 0 K. Springs hindered gas molecules from forming while it was hot. The density is an input. So fast a quench leaves far more dangling bonds than a real film has, and the composition may really crystallise or unmix.", "cells": 6, "density": {"method": "It's an input.", "g_per_cm3": 2.29}, "pressure": {"method": "The static pressure at that density, in r²SCAN+rVV10 by our DFT code.", "known_error": "It was within 1.5 GPa of VASP's in 19 films. It depends on the quench, and isn't a prediction of a deposited film's stress.", "gpa": 2.1}, "thermal_conductivity": {"method": "Calculated by the harmonic theory of Allen and Feldman, in r²SCAN+rVV10 without spin, by our plane-wave PAW DFT code. That relaxed each cell's atoms again at its volume, to 0.003 eV/Å, and found its force constants by perturbation theory, at 500 eV and the k-point (¼, ¼, ¼). They were interpolated to 4×4×4 wavevectors. The long-ranged forces of the Born charges are left out in every cell, where the filled and empty levels at that k-point, which may be a defect's, lie within 0.5 eV, and the levels there are smeared by 0.05 eV. A mode's diffusivity sums its couplings to the others by the heat flux, and we gave that sum's delta function a Gaussian's standard deviation of 1.1 to 1.2 meV, which is four spacings of the lower half of the modes. The modes have Bose–Einstein statistics, and the structure is frozen at every temperature. Anharmonicity, the long free paths of sound waves, any electrons' heat and a film's interfaces are left out.", "known_error": "It failed its check, and can read far too low. For 17 films of silicon nitride, silicon and carbon at room temperature, it gave a median 0.7 of the measured value, and 0.4 to 1.0 for eight in ten. It told them apart no better than one constant does. Hydrogenated silicon came out at a third of the measured value, and a bulk diamond-like carbon at under a tenth. Three carbon films read 0.8 to 1.5 at room temperature, and 0.4 to 0.9 at 100 K.", "numerical_tests": "In tests on ten networks' cells, more k-points moved the value at 300 K by 1% or less, and the Born charges' forces by up to 3%. Twice the atoms raised silicon's by 11%. VASP's force constants, with our own sum, agreed within about 1% in one cell.", "cautions": ["Some of these results are doubtful; see the notes after them."], "at_300_k_w_per_m_k": 0.659, "its_standard_error_over_the_cells": 0.02, "by_cell_at_300_k_w_per_m_k": {"1": 0.629, "2": 0.691, "3": 0.617, "4": 0.716, "5": 0.626, "6": 0.677}, "thermal_diffusivity_at_300_k_mm2_per_s": 0.373, "by_temperature_w_per_m_k": {"100 K": 0.394, "150 K": 0.516, "200 K": 0.588, "250 K": 0.632, "300 K": 0.659, "400 K": 0.69, "500 K": 0.706, "600 K": 0.715}, "notes_on_the_results": {"cautions": ["In cell 4, halving or doubling the Gaussian changes the value at 300 K by 12%.", "In cells 1, 2, 3, 4 and 6, halving or doubling the Gaussian changes the value at 100 K by 10 to 19%."]}}, "minimum_thermal_conductivity": {"method": "Cahill and Pohl's formula, for comparison, with the speeds of sound from Voigt's averages of VASP's r²SCAN+rVV10 elastic constants. For those a learned potential proposed how the ions follow a strain.", "known_error": "For 17 films, the value at 300 K was a median 0.75 of the measured one, and 0.55 to 1.5 for eight in ten. It told them apart no better than one constant does.", "longitudinal_and_transverse_speeds_km_per_s": [7.41, 4.21], "at_300_k_w_per_m_k": 1.1, "at_high_temperature_w_per_m_k": 1.4}, "thermodynamics": {"method": "Our harmonic sums over the same r²SCAN+rVV10 modes of our DFT code, at constant volume.", "known_error": "They weren't checked against measurements. They leave out anharmonicity, expansion, the glass transition and the configurational entropy.", "heat_capacity_j_per_g_k": {"100 K": 0.298, "150 K": 0.468, "200 K": 0.603, "250 K": 0.702, "300 K": 0.774, "400 K": 0.866, "500 K": 0.921, "600 K": 0.957}, "vibrational_entropy_at_300_k_j_per_k_and_mole_of_atoms": 17.5, "zero_point_energy_mev_per_atom": 88.5}, "vibrations": {"method": "Our sums over the same harmonic r²SCAN+rVV10 modes and Allen–Feldman diffusivities of our DFT code, with the cells pooled. A participation ratio is 1 where all atoms share a mode's energy equally.", "known_error": "They weren't checked against measurements. In four cells of various glasses, VASP's wavenumbers agreed within about 5 cm⁻¹ (root mean square). So small a cell describes the lowest band poorly, and overstates a localised mode's participation ratio.", "columns": ["per cent of the modes", "their mean diffusivity in mm²/s", "per cent of the conductivity at 300 K", "their mean participation ratio at Γ"], "by_wavenumber_per_cm": {"0 to 200": [26.6, 0.636, 61.9, 0.46], "200 to 400": [24.6, 0.374, 29.4, 0.39], "400 to 600": [31.3, 0.105, 8.5, 0.26], "600 to 800": [7.6, 0.018, 0.2, 0.04], "800 to 1000": [3.8, 0.006, 0.0, 0.04], "1000 to 1200": [0.6, 0.001, 0.0, 0.02], "1400 to 1600": [0.1, 0.0, 0.0, 0.01], "1800 to 2000": [0.1, 0.0, 0.0, 0.01], "2000 to 2200": [3.9, 0.002, 0.0, 0.01], "2200 to 2400": [0.8, 0.003, 0.0, 0.01], "3200 to 3400": [0.2, 0.0, 0.0, 0.01], "3400 to 3600": [0.2, 0.0, 0.0, 0.01]}}, "run_times": ["r²SCAN+rVV10 relaxation, perturbation theory and Allen–Feldman sums in our DFT code, 6 runs (110 to 117 atoms): 1,354 to 1,989 s each on 16 vCPUs (AMD EPYC)."]}